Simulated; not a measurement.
{"material": "YNi on SiGe(001)", "family": "metallic compounds on silicon and germanium", "design": {"semiconductor": "SiGe", "face": "(001)", "contact": "YNi"}, "name": "YNi on SiGe(001)", "semiconductor": "SiGe", "semiconductor_face": "(001)", "contact": "YNi", "contact_structure": "relaxed from COD 2106095", "contact_space_group": "Pnma", "spin": "none, so any magnetic order is left out", "terminating_element": null, "segregated_element": null, "method": "Periodic cells of alternating semiconductor and contact, each with two interfaces and its own orientation of the contact, which takes the strain. The learned potential PET-MAD chose each cell's endings and arrangement. Our DFT code then relaxed all but the semiconductor's middle in r²SCAN (PAW, 480 eV). A barrier joins r²SCAN's Fermi level to the bulk's HSE06 band edges through the electrostatic potential in that middle, with spin–orbit coupling in the valence edge. It and the interface energy are means of the cell's two interfaces. The interface energy is against the bulk semiconductor and the strained contact, whose strain energy is the learned potential's, at the chemical potentials given, which are in the middle of any range that is left free, and against the pure element for any added atoms. That with no reservoir has each cell at the potentials that favour it least, of those that the two crystals allow. A relaxation has settled once its forces are under 0.12 eV/Å and the next step promises under 0.03 eV, or once they are under 0.35 eV/Å and two steps have gained under 0.03 eV.", "check_against_measurements": {"summary": "This method failed its comparison with measurements on such contacts. Against published barriers of 12 compound contacts on Si and Ge, half of them sputtered nitrides and most with one reading, it was 0.30 eV off (root mean square). The difference between two contacts was 0.36 eV off, which is worse than the 0.26 eV of predicting none, and had the right sign in only 7 of 18 pairs that differ by 0.2 eV or more. Three of the nitrides, including the worst miss, had an amorphous layer at the interface, which the calculation lacks, but it fails without them too. SiGe and interface energies are unchecked. So these values are this method's, and aren't known to be a real contact's.", "properties": {}}, "notes": ["every interface is clean and at 0 K; the search lets the outer 3 to 4 Å of each crystal mix, which for a reactive metal can take up most or all of the contact, as that may be only 11 Å thick", "the search is short and can miss the lowest arrangement, and the barriers have no image lowering or band bending", "the k-mesh is shifted to leave out the zone's centre, so states at a band's very edge aren't sampled; a negative barrier means that the Fermi level lies in the band, and its size is rough", "VASP supplied the band edges' small steps from the k-mesh to the true extrema, and the spin–orbit shift", "SiGe is an ordered crystal, which stands for the alloy with equal parts"], "caution": "Some of these results are doubtful; see the notes after them.", "electron_barrier_eV": 0.54, "hole_barrier_eV": 0.5, "hse06_band_gap_eV": 1.03, "interface_energy_J_per_m2": -0.57, "interface_energy_with_no_reservoir_J_per_m2": -0.5, "values_are": "means over the cells", "cells_without_a_result": 0, "barrier_standard_error_eV": 0.14, "barrier_standard_error_is": "from the 0.14 eV by which such a contact's cells usually scatter", "chemical_potentials_against_the_elements_eV": {"Si": 0.01, "Ge": 0.01, "Y": -0.39, "Ni": -0.39}, "cells": [{"contact_face": "(110)", "contact_strains_percent": [1.0, 0.6], "area_angstrom2": 92.2, "formula": "Ge48Ni30Si54Y32", "electron_barrier_eV": 0.54, "hole_barrier_eV": 0.5, "interface_energy_J_per_m2": -0.57, "rough_electron_barriers_at_the_semiconductors_upper_and_lower_faces_from_the_field_in_its_middle_eV": [0.41, 0.66], "k_mesh": [6, 2, 1], "largest_force_eV_per_angstrom": 0.104, "relaxation_settled": true, "thickest_mixed_layer_angstrom": 3.3, "contact_atoms": 62, "contact_atoms_over_3.6_angstrom_from_the_semiconductors": 28, "structure_from_the_learned_potential": {"lattice_angstrom": [[3.921, 3.921, 0.0], [-11.762, 11.762, 0.0], [0.503, -2.461, 36.642]], "species": ["Ni", "Ni", "Ni", "Ni", "Y", "Y", "Y", "Y", "Si", "Ni", "Ni", "Ni", "Y", "Ni", "Y", "Si", "Si", "Y", "Si", "Si", "Si", "Ge", "Ni", "Y", "Ni", "Ge", "Ge", "Ge", "Ge", "Ge", "Si", "Si", "Si", "Si", "Si", "Si", "Ge", "Ge", "Ge", "Ge", "Ge", "Ge", "Si", "Si", "Si", "Si", "Si", "Si", "Ge", "Ge", "Ge", "Ge", "Ge", "Ge", "Si", "Si", "Si", "Si", "Si", "Si", "Ge", "Ge", "Ge", "Ge", "Ge", "Ge", "Si", "Si", "Si", "Si", "Si", "Si", "Ge", "Ge", "Ge", "Ge", "Ge", "Ge", "Si", "Si", "Si", "Si", "Si", "Si", "Ge", "Ge", "Ge", "Ge", "Ge", "Ge", "Si", "Si", "Si", "Si", "Si", "Si", "Ge", "Ge", "Ge", "Ge", "Ge", "Ge", "Si", "Si", "Si", "Si", "Si", "Si", "Ge", "Ge", "Ge", "Ge", "Ge", "Ge", "Y", "Y", "Si", "Si", "Si", "Y", "Ni", "Ni", "Y", "Ni", "Si", "Ni", "Si", "Si", "Y", "Y", "Y", "Y", "Ni", "Ni", "Ni", "Ni", "Y", "Y", "Y", "Y", "Ni", "Ni", "Ni", "Ni", "Y", "Y", "Y", "Y", "Ni", "Ni", "Ni", "Ni", "Y", "Y", "Y", "Y", "Ni", "Ni", "Ni", "Ni", "Y", "Y", "Y", "Y"], "cartesian_positions_angstrom": [[-8.911, 9.846, -15.911], [-2.983, 3.869, -15.284], [-4.375, 9.253, -15.576], [1.742, 3.05, -15.273], [-7.012, 8.083, -15.191], [-0.859, 1.842, -14.838], [-1.814, 8.708, -14.164], [-7.25, 13.915, -14.154], [-8.181, 11.0, -14.077], [-4.495, 7.48, -13.996], [-9.842, 12.694, -13.823], [0.455, 6.477, -12.993], [-2.145, 5.168, -12.788], [-8.056, 9.146, -12.683], [-5.353, 10.228, -12.67], [-6.354, 7.423, -12.511], [0.175, 0.528, -12.438], [1.332, 3.439, -12.276], [-1.363, 2.373, -12.117], [-3.819, 7.687, -11.909], [-0.683, 7.834, -11.602], [-6.273, 12.844, -11.617], [-2.425, 9.344, -11.308], [-8.918, 11.716, -11.237], [-7.765, 14.534, -10.71], [-0.009, 5.691, -10.55], [-7.788, 9.033, -10.346], [-3.918, 5.888, -10.322], [0.001, 1.364, -10.122], [-3.951, 10.482, -10.019], [-9.511, 13.95, -9.278], [-6.15, 13.741, -9.168], [1.862, 5.816, -9.003], [-5.957, 9.831, -8.959], [-1.905, 5.809, -9.029], [-5.864, 5.869, -8.921], [-9.734, 11.856, -7.794], [-5.995, 11.84, -7.632], [-1.954, 3.875, -7.633], [1.921, 3.892, -7.597], [-1.944, 7.78, -7.616], [-5.823, 7.866, -7.562], [-7.877, 7.858, -6.277], [-7.899, 11.771, -6.229], [0.011, 7.831, -6.238], [-3.88, 7.84, -6.204], [0.044, 0.021, -6.314], [-0.016, 3.898, -6.223], [-7.841, 9.802, -4.852], [-7.841, 13.722, -4.852], [-3.921, 5.881, -4.852], [-3.921, 9.802, -4.852], [0.0, 1.96, -4.852], [0.0, 5.881, -4.852], [-5.881, 5.881, -3.465], [-5.881, 9.802, -3.465], [1.96, 5.881, -3.465], [-1.96, 5.881, -3.465], [-9.802, 9.802, -3.465], [1.96, 1.96, -3.465], [-5.881, 7.841, -2.079], [-5.881, 11.762, -2.079], [-1.96, 3.921, -2.079], [-1.96, 7.841, -2.079], [-9.802, 11.762, -2.079], [1.96, 3.921, -2.079], [0.0, 7.841, -0.693], [-3.921, 7.841, -0.693], [0.0, 0.0, -0.693], [0.0, 3.921, -0.693], [-3.921, 11.762, -0.693], [-7.841, 11.762, -0.693], [-3.921, 5.881, 0.693], [-3.921, 9.802, 0.693], [0.0, 1.96, 0.693], [0.0, 5.881, 0.693], [-7.841, 9.802, 0.693], [-7.841, 13.722, 0.693], [1.96, 5.881, 2.079], [-1.96, 5.881, 2.079], [-9.802, 9.802, 2.079], [1.96, 1.96, 2.079], [-5.881, 5.881, 2.079], [-5.881, 9.802, 2.079], [-1.96, 3.921, 3.465], [-1.96, 7.841, 3.465], [-9.802, 11.762, 3.465], [1.96, 3.921, 3.465], [-5.881, 7.841, 3.465], [-5.881, 11.762, 3.465], [0.0, 0.0, 4.852], [0.0, 3.921, 4.852], [-3.921, 11.762, 4.852], [-7.841, 11.762, 4.852], [0.0, 7.841, 4.852], [-3.921, 7.841, 4.852], [0.018, 1.994, 6.205], [0.082, 5.863, 6.271], [-7.881, 9.798, 6.285], [-7.893, 13.686, 6.206], [-3.9, 5.885, 6.254], [-3.904, 9.809, 6.242], [1.932, 2.022, 7.62], [-5.868, 9.743, 7.627], [-6.002, 13.728, 7.665], [-5.865, 5.892, 7.675], [-1.899, 5.832, 7.658], [-1.839, 1.926, 7.71], [-10.582, 11.851, 8.84], [-6.058, 11.7, 8.995], [-1.794, 7.826, 9.02], [-5.766, 7.868, 9.138], [-1.724, 3.884, 9.135], [2.528, 3.786, 9.19], [0.341, 5.711, 10.157], [-3.744, 5.883, 10.251], [-7.889, 8.346, 10.242], [-7.96, 10.907, 10.755], [-9.679, 12.59, 10.984], [-6.906, 13.778, 11.148], [-1.656, 7.849, 11.267], [1.985, 3.061, 11.417], [-5.358, 9.958, 11.505], [-1.563, 3.815, 11.508], [0.246, 7.511, 12.354], [-7.944, 9.109, 12.285], [-3.429, 8.088, 12.535], [0.456, 4.208, 12.649], [-0.442, 1.256, 12.643], [-6.088, 6.846, 12.971], [-2.16, 5.69, 13.531], [-8.629, 11.613, 13.521], [-1.323, 8.244, 13.789], [-7.28, 14.25, 13.945], [-6.618, 9.486, 14.216], [-0.62, 3.601, 14.498], [-5.307, 12.156, 14.627], [0.793, 6.297, 14.991], [1.936, 2.964, 15.166], [-3.93, 8.758, 15.253], [-0.587, 1.615, 15.812], [-6.532, 7.561, 15.662], [-7.831, 12.805, 15.948], [-1.844, 6.852, 16.035], [-10.505, 11.432, 16.527], [-4.522, 5.455, 16.387], [-7.164, 10.125, 16.912], [-1.124, 4.244, 17.209], [-5.89, 12.688, 17.431], [0.135, 6.818, 17.691], [-5.166, 8.023, 17.625], [0.728, 2.201, 17.868], [-3.841, 10.734, 18.082], [2.109, 4.871, 18.468], [-8.423, 13.254, 18.75], [-2.452, 7.347, 18.699], [-10.937, 12.038, 19.362], [-5.044, 6.1, 19.09], [-6.43, 11.34, 19.389], [-0.423, 5.434, 19.76], [-9.036, 9.973, 20.019], [-3.094, 4.067, 20.184], [-5.728, 8.725, 20.253], [0.263, 2.777, 20.824]]}, "structure_relaxed_in_r2scan": {"lattice_angstrom": [[3.921, 3.921, 0.0], [-11.762, 11.762, 0.0], [0.51, -2.458, 36.599]], "species": ["Ni", "Ni", "Ni", "Ni", "Y", "Y", "Y", "Y", "Si", "Ni", "Ni", "Ni", "Y", "Ni", "Y", "Si", "Si", "Y", "Si", "Si", "Si", "Ge", "Ni", "Y", "Ni", "Ge", "Ge", "Ge", "Ge", "Ge", "Si", "Si", "Si", "Si", "Si", "Si", "Ge", "Ge", "Ge", "Ge", "Ge", "Ge", "Si", "Si", "Si", "Si", "Si", "Si", "Ge", "Ge", "Ge", "Ge", "Ge", "Ge", "Si", "Si", "Si", "Si", "Si", "Si", "Ge", "Ge", "Ge", "Ge", "Ge", "Ge", "Si", "Si", "Si", "Si", "Si", "Si", "Ge", "Ge", "Ge", "Ge", "Ge", "Ge", "Si", "Si", "Si", "Si", "Si", "Si", "Ge", "Ge", "Ge", "Ge", "Ge", "Ge", "Si", "Si", "Si", "Si", "Si", "Si", "Ge", "Ge", "Ge", "Ge", "Ge", "Ge", "Si", "Si", "Si", "Si", "Si", "Si", "Ge", "Ge", "Ge", "Ge", "Ge", "Ge", "Y", "Y", "Si", "Si", "Si", "Y", "Ni", "Ni", "Y", "Ni", "Si", "Ni", "Si", "Si", "Y", "Y", "Y", "Y", "Ni", "Ni", "Ni", "Ni", "Y", "Y", "Y", "Y", "Ni", "Ni", "Ni", "Ni", "Y", "Y", "Y", "Y", "Ni", "Ni", "Ni", "Ni", "Y", "Y", "Y", "Y", "Ni", "Ni", "Ni", "Ni", "Y", "Y", "Y", "Y"], "cartesian_positions_angstrom": [[-8.934, 9.86, -15.858], [-3.043, 3.847, -15.234], [-4.379, 9.244, -15.568], [1.741, 3.042, -15.281], [-7.011, 8.089, -15.159], [-0.842, 1.835, -14.808], [-1.818, 8.714, -14.149], [-7.289, 13.95, -14.173], [-8.182, 10.975, -14.005], [-4.498, 7.459, -13.97], [-9.837, 12.664, -13.804], [0.489, 6.48, -12.959], [-2.13, 5.133, -12.791], [-8.052, 9.117, -12.634], [-5.365, 10.226, -12.576], [-6.345, 7.401, -12.504], [0.203, 0.55, -12.404], [1.37, 3.468, -12.246], [-1.296, 2.408, -12.122], [-3.761, 7.709, -11.9], [-0.691, 7.826, -11.582], [-6.294, 12.857, -11.604], [-2.382, 9.359, -11.258], [-8.919, 11.722, -11.208], [-7.753, 14.55, -10.689], [-0.038, 5.684, -10.534], [-7.808, 9.056, -10.28], [-3.903, 5.89, -10.365], [-0.0, 1.391, -10.104], [-3.927, 10.528, -9.99], [-9.516, 13.959, -9.283], [-6.14, 13.746, -9.152], [1.852, 5.811, -8.986], [-5.93, 9.824, -8.957], [-1.924, 5.803, -9.003], [-5.855, 5.868, -8.905], [-9.735, 11.875, -7.794], [-5.983, 11.844, -7.63], [-1.968, 3.865, -7.62], [1.906, 3.884, -7.595], [-1.946, 7.782, -7.611], [-5.816, 7.862, -7.56], [-7.867, 7.857, -6.272], [-7.893, 11.767, -6.228], [0.006, 7.831, -6.229], [-3.877, 7.841, -6.198], [0.033, 0.025, -6.316], [-0.026, 3.893, -6.216], [-7.841, 9.802, -4.852], [-7.841, 13.722, -4.852], [-3.921, 5.881, -4.852], [-3.921, 9.802, -4.852], [0.0, 1.96, -4.852], [0.0, 5.881, -4.852], [-5.881, 5.881, -3.465], [-5.881, 9.802, -3.465], [1.96, 5.881, -3.465], [-1.96, 5.881, -3.465], [-9.802, 9.802, -3.465], [1.96, 1.96, -3.465], [-5.881, 7.841, -2.079], [-5.881, 11.762, -2.079], [-1.96, 3.921, -2.079], [-1.96, 7.841, -2.079], [-9.802, 11.762, -2.079], [1.96, 3.921, -2.079], [0.0, 7.841, -0.693], [-3.921, 7.841, -0.693], [0.0, 0.0, -0.693], [0.0, 3.921, -0.693], [-3.921, 11.762, -0.693], [-7.841, 11.762, -0.693], [-3.921, 5.881, 0.693], [-3.921, 9.802, 0.693], [0.0, 1.96, 0.693], [0.0, 5.881, 0.693], [-7.841, 9.802, 0.693], [-7.841, 13.722, 0.693], [1.96, 5.881, 2.079], [-1.96, 5.881, 2.079], [-9.802, 9.802, 2.079], [1.96, 1.96, 2.079], [-5.881, 5.881, 2.079], [-5.881, 9.802, 2.079], [-1.96, 3.921, 3.465], [-1.96, 7.841, 3.465], [-9.802, 11.762, 3.465], [1.96, 3.921, 3.465], [-5.881, 7.841, 3.465], [-5.881, 11.762, 3.465], [0.0, 0.0, 4.852], [0.0, 3.921, 4.852], [-3.921, 11.762, 4.852], [-7.841, 11.762, 4.852], [0.0, 7.841, 4.852], [-3.921, 7.841, 4.852], [0.002, 1.988, 6.207], [0.075, 5.864, 6.262], [-7.863, 9.796, 6.29], [-7.887, 13.687, 6.195], [-3.913, 5.886, 6.249], [-3.909, 9.806, 6.248], [1.936, 2.0, 7.593], [-5.858, 9.73, 7.657], [-5.993, 13.705, 7.641], [-5.868, 5.907, 7.674], [-1.908, 5.807, 7.63], [-1.863, 1.915, 7.694], [-10.581, 11.819, 8.791], [-6.081, 11.7, 9.017], [-1.824, 7.812, 8.98], [-5.796, 7.861, 9.201], [-1.745, 3.866, 9.103], [2.557, 3.751, 9.174], [0.332, 5.677, 10.145], [-3.738, 5.852, 10.218], [-7.945, 8.514, 10.205], [-7.963, 10.922, 10.719], [-9.722, 12.562, 10.939], [-6.912, 13.769, 11.132], [-1.625, 7.782, 11.216], [1.992, 3.026, 11.393], [-5.372, 10.138, 11.666], [-1.563, 3.786, 11.491], [0.27, 7.53, 12.316], [-7.986, 9.097, 12.317], [-3.36, 8.147, 12.471], [0.457, 4.146, 12.618], [-0.423, 1.19, 12.675], [-6.06, 6.934, 12.95], [-2.146, 5.709, 13.518], [-8.663, 11.634, 13.478], [-1.282, 8.279, 13.723], [-7.319, 14.236, 13.958], [-6.606, 9.498, 14.233], [-0.607, 3.59, 14.473], [-5.322, 12.192, 14.662], [0.816, 6.292, 14.947], [1.943, 2.963, 15.212], [-3.898, 8.802, 15.21], [-0.592, 1.646, 15.864], [-6.5, 7.572, 15.66], [-7.836, 12.814, 15.917], [-1.782, 6.902, 16.005], [-10.495, 11.428, 16.504], [-4.487, 5.487, 16.364], [-7.163, 10.116, 16.912], [-1.119, 4.25, 17.214], [-5.936, 12.698, 17.426], [0.113, 6.809, 17.676], [-5.176, 8.036, 17.588], [0.71, 2.175, 17.858], [-3.86, 10.747, 18.064], [2.093, 4.878, 18.491], [-8.43, 13.277, 18.738], [-2.441, 7.388, 18.668], [-10.935, 12.052, 19.358], [-5.046, 6.144, 19.058], [-6.424, 11.35, 19.357], [-0.426, 5.466, 19.762], [-9.031, 9.984, 19.983], [-3.105, 4.107, 20.177], [-5.73, 8.742, 20.244], [0.281, 2.773, 20.807]]}}], "notes_on_the_results": {"notes": ["in its cell the two crystals have mixed, so the interface isn't abrupt: the barrier there is that of the mixed layer found, and not of the contact's own crystal and face, and the interface energy includes the heat of that reaction, as far as this thin cell and short search let it go", "the search could add or remove atoms at the chemical potentials given, as if from a reservoir, and the interface energy includes what that gained; had the two crystals been their only source, with pure elements left over, the same cells would give −0.50 J/m², or less if those elements reacted in turn"]}, "run_times": ["structure search with the learned potential PET-MAD, 2 runs (164 atoms): 562 to 902 s each on 16 vCPUs (AMD EPYC, Intel Xeon).", "r²SCAN relaxation in our DFT code (164 atoms): 289 s on 16 vCPUs (AMD EPYC).", "r²SCAN single point in our DFT code (164 atoms): 1,289 s on 16 vCPUs (AMD EPYC)."]}